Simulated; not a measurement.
{"material": "amorphous NdTaO₄ on GaN", "family": "amorphous insulators on GaN and silicon carbide", "design": {"channel": "GaN", "host": "Ta", "guest": "Nd", "share": 0.5, "nitrogen": 0}, "what": "one cell of amorphous NdTaO₄", "formula": "Nd16Ta16O64", "method": "Quenched from the melt with the learned potential PET-MAD, which also gave the vibrations, and relaxed with its cell in r²SCAN (our DFT code). The gap with vibrations is from one snapshot, so its difference from the gap at rest is noisy. A gap is at Γ. It passes over one filled level for every 20 anions, and up to as many empty ones that are spread over fewer than ten atoms. The optical permittivity is from r²SCAN in VASP.", "check_against_measurements": {"summary": "Barriers for holes were compared with 18 photoemission values from three groups, mostly of simple oxides on GaN. A change of insulator within one group's values was 0.63 eV off, against 1.03 eV for predicting no change, but among the metal oxides alone it was hardly better than predicting no change. Barriers for electrons failed the same check (1.6 eV off, no better than no change), and oxynitrides, the interface's own dipole and the other properties are unchecked.", "properties": {"barrier for holes": {"bar": "missed, with an error in a change of 0.63 eV, where 0.5 was allowed and predicting no change gives 1.03", "least_change_taken_as_resolved": "0.65 eV"}}, "failed": {"barrier for electrons": "an error in a change of 1.63 eV, against a bar of 0.50 and 1.60 for predicting no change"}}, "known_limit": "Against 12 measured cases on GaN and SiC, ten of this method's conduction edges were within about 0.8 eV, as often high as low. MgO's was about 3 eV too low, and that of an oxide of Al and Ti 1.5 eV too high. So a change in the barrier for electrons between insulators was no better than predicting none. Where our DFT code holds a lanthanide's 4f shell in the core, it uses pslibrary's PAW files with an added f projector. That projector was set by agreement with VASP, so a repeat in VASP isn't wholly independent.", "caveats": ["The learned potential treated Nd as La. DFT has Nd with its 4f shell in the core, so the edges leave out any 4f levels.", "By our own rule, a cell is partly crystallised if its cations' strongest Bragg peak is over half a perfect crystal's. Glassy ones have 0.15 to 0.4 of it, and some lie between.", "The hybrid's gaps of these glasses can miss those of real films by about 2 eV either way. Silica's is 9.9 eV against a measured 8.9 (Afanas'ev and Stesmans, 2000), and MgO's barriers on GaN are 2.3 eV for holes and 0.1 for electrons, against a measured 1.2 and 2.8 (Supardan and colleagues, 2019)."], "quench_ps": 14.4, "partly_crystallised": false, "density_g_cm3": 7.443, "optical_permittivity_zz": 4.151, "gap_ev": {"r2scan": 4.484, "hse06": 5.229, "dielectric_dependent_pbe0": 5.909, "dielectric_dependent_pbe0_with_vibrations": 5.46}, "cations": {"Nd": {"anions_around": 7.438, "median_bond_angstrom": 2.455}, "Ta": {"anions_around": 5.688, "median_bond_angstrom": 1.949}}, "largest_force_left_ev_angstrom": 0.039, "structure_from_learned_potential": {"lattice_angstrom": [[11.274, 0.0, 0.0], [0.0, 11.274, 0.0], [0.0, 0.0, 11.274]], "sites_fractional": [["O", 0.8505, 0.312, 0.4604], ["O", 0.7133, 0.5979, 0.3448], ["Nd", 0.0666, 0.2969, 0.4083], ["Nd", 0.5033, 0.8159, 0.6202], ["O", 0.2204, 0.8249, 0.2926], ["O", 0.2563, 0.4041, 0.4196], ["O", 0.4456, 0.2164, 0.7368], ["O", 0.291, 0.793, 0.6563], ["Ta", 0.7854, 0.8836, 0.4729], ["Nd", 0.5535, 0.9162, 0.2551], ["O", 0.6096, 0.2722, 0.5297], ["Ta", 0.5462, 0.612, 0.4121], ["O", 0.8827, 0.7537, 0.5055], ["Nd", 0.3765, 0.2209, 0.5125], ["O", 0.1577, 0.9142, 0.4948], ["O", 0.8419, 0.9176, 0.3234], ["Nd", 0.8903, 0.4586, 0.8668], ["O", 0.2752, 0.5932, 0.2462], ["O", 0.9154, 0.1635, 0.6719], ["O", 0.4472, 0.7363, 0.8144], ["Ta", 0.1531, 0.9004, 0.6626], ["O", 0.537, 0.6936, 0.2535], ["O", 0.2835, 0.6632, 0.9878], ["Ta", 0.9125, 0.742, 0.6961], ["Ta", 0.2826, 0.716, 0.8254], ["O", 0.0453, 0.4869, 0.0387], ["Nd", 0.5507, 0.4224, 0.7099], ["O", 0.6552, 0.4647, 0.1591], ["O", 0.4127, 0.7057, 0.4556], ["O", 0.5505, 0.2719, 0.0612], ["O", 0.6903, 0.8066, 0.1213], ["O", 0.4871, 0.4664, 0.368], ["Nd", 0.2432, 0.4421, 0.9669], ["Ta", 0.4168, 0.0576, 0.7548], ["Ta", 0.9983, 0.572, 0.1798], ["O", 0.8721, 0.5862, 0.6764], ["O", 0.7815, 0.0411, 0.5369], ["Nd", 0.7217, 0.1709, 0.9758], ["O", 0.5977, 0.5967, 0.5717], ["O", 0.8569, 0.024, 0.1041], ["Ta", 0.1906, 0.431, 0.6531], ["Ta", 0.7658, 0.2466, 0.5908], ["Nd", 0.1944, 0.6849, 0.4525], ["Ta", 0.8196, 0.0239, 0.7199], ["O", 0.8066, 0.9867, 0.879], ["O", 0.6715, 0.0908, 0.3184], ["O", 0.9638, 0.4338, 0.2672], ["O", 0.913, 0.2716, 0.9319], ["O", 0.5517, 0.9565, 0.7746], ["O", 0.4168, 0.2629, 0.2888], ["O", 0.5636, 0.0268, 0.078], ["O", 0.4039, 0.4481, 0.1153], ["O", 0.2341, 0.5711, 0.7656], ["O", 0.2034, 0.1399, 0.4227], ["Ta", 0.8294, 0.0835, 0.2527], ["Nd", 0.8769, 0.5425, 0.4617], ["O", 0.6333, 0.8285, 0.4461], ["O", 0.0951, 0.7254, 0.1136], ["Ta", 0.3289, 0.4069, 0.269], ["O", 0.1958, 0.3386, 0.198], ["O", 0.1667, 0.8357, 0.8424], ["O", 0.4456, 0.4519, 0.8845], ["O", 0.704, 0.1458, 0.7354], ["O", 0.235, 0.0385, 0.7161], ["O", 0.0293, 0.6402, 0.3352], ["O", 0.4239, 0.0149, 0.588], ["O", 0.3578, 0.4209, 0.6292], ["O", 0.7725, 0.8563, 0.6683], ["O", 0.6808, 0.4005, 0.905], ["O", 0.3846, 0.8389, 0.1155], ["O", 0.5917, 0.6199, 0.0164], ["O", 0.0548, 0.0593, 0.9602], ["O", 0.7902, 0.2311, 0.1723], ["O", 0.3858, 0.0175, 0.3249], ["O", 0.8502, 0.6244, 0.1319], ["Nd", 0.6304, 0.3028, 0.2897], ["Ta", 0.2257, 0.9995, 0.3351], ["O", 0.2202, 0.2422, 0.9704], ["O", 0.1864, 0.0553, 0.1865], ["O", 0.9888, 0.9432, 0.709], ["Nd", 0.0889, 0.1781, 0.8007], ["O", 0.3764, 0.0174, 0.9139], ["Nd", 0.039, 0.2145, 0.0954], ["Nd", 0.5485, 0.8571, 0.961], ["Ta", 0.2614, 0.7309, 0.1525], ["Nd", 0.9773, 0.8849, 0.9911], ["O", 0.9776, 0.1401, 0.3019], ["O", 0.0846, 0.4991, 0.5446], ["O", 0.1725, 0.2714, 0.6117], ["O", 0.098, 0.3956, 0.7937], ["Nd", 0.3718, 0.1321, 0.0817], ["O", 0.7697, 0.3786, 0.6832], ["O", 0.9135, 0.7307, 0.8589], ["Ta", 0.5547, 0.4377, 0.0148], ["Ta", 0.6755, 0.6448, 0.1629], ["O", 0.0721, 0.7369, 0.6422]]}, "structure_after_r2scan": {"lattice_angstrom": [[10.896, -0.062, 0.017], [-0.062, 11.206, 0.328], [0.017, 0.328, 11.388]], "sites_fractional": [["O", 0.8649, 0.3104, 0.4805], ["O", 0.7072, 0.5958, 0.3485], ["Nd", 0.068, 0.2928, 0.4054], ["Nd", 0.4926, 0.8225, 0.6112], ["O", 0.2263, 0.831, 0.2853], ["O", 0.2521, 0.3966, 0.4118], ["O", 0.458, 0.2488, 0.7178], ["O", 0.2878, 0.8099, 0.6571], ["Ta", 0.7794, 0.8759, 0.4791], ["Nd", 0.5487, 0.9104, 0.2461], ["O", 0.6101, 0.2468, 0.5046], ["Ta", 0.5339, 0.6095, 0.4167], ["O", 0.8736, 0.7385, 0.5109], ["Nd", 0.3738, 0.2464, 0.5176], ["O", 0.1446, 0.9151, 0.4891], ["O", 0.8634, 0.9185, 0.3416], ["Nd", 0.902, 0.4692, 0.8838], ["O", 0.2521, 0.5893, 0.233], ["O", 0.8863, 0.143, 0.694], ["O", 0.4564, 0.7474, 0.809], ["Ta", 0.1384, 0.9074, 0.6635], ["O", 0.5224, 0.6907, 0.2546], ["O", 0.2861, 0.6713, 0.9877], ["Ta", 0.9063, 0.7209, 0.6982], ["Ta", 0.286, 0.7225, 0.8249], ["O", 0.0474, 0.5037, 0.0406], ["Nd", 0.5467, 0.445, 0.7168], ["O", 0.6514, 0.461, 0.1662], ["O", 0.3956, 0.7002, 0.46], ["O", 0.5488, 0.2712, 0.054], ["O", 0.6934, 0.8072, 0.1286], ["O", 0.4827, 0.4595, 0.3765], ["Nd", 0.2405, 0.4493, 0.9664], ["Ta", 0.4961, 0.0866, 0.7433], ["Ta", 0.0047, 0.5786, 0.1869], ["O", 0.8761, 0.5601, 0.6831], ["O", 0.7584, 0.0269, 0.5517], ["Nd", 0.7321, 0.1731, 0.9848], ["O", 0.5905, 0.6024, 0.5751], ["O", 0.8802, 0.0234, 0.1032], ["Ta", 0.1841, 0.444, 0.6529], ["Ta", 0.7581, 0.2376, 0.5943], ["Nd", 0.1776, 0.7054, 0.4534], ["Ta", 0.7859, 0.9925, 0.7326], ["O", 0.7877, 0.9647, 0.8963], ["O", 0.6737, 0.0716, 0.3108], ["O", 0.9648, 0.4433, 0.2845], ["O", 0.9246, 0.2654, 0.9394], ["O", 0.6027, 0.9392, 0.7545], ["O", 0.4164, 0.2598, 0.2849], ["O", 0.5781, 0.0262, 0.0677], ["O", 0.4019, 0.4548, 0.1113], ["O", 0.2385, 0.5767, 0.7711], ["O", 0.2159, 0.1434, 0.4263], ["Ta", 0.8394, 0.0729, 0.2494], ["Nd", 0.878, 0.539, 0.4626], ["O", 0.6247, 0.8234, 0.4377], ["O", 0.0931, 0.7457, 0.1068], ["Ta", 0.3238, 0.4024, 0.2608], ["O", 0.1853, 0.3364, 0.1941], ["O", 0.1596, 0.838, 0.8382], ["O", 0.4462, 0.4652, 0.888], ["O", 0.6731, 0.1422, 0.7527], ["O", 0.1901, 0.0547, 0.6939], ["O", 0.0171, 0.6582, 0.3315], ["O", 0.4352, 0.0344, 0.6045], ["O", 0.3531, 0.441, 0.6213], ["O", 0.7593, 0.8256, 0.667], ["O", 0.6921, 0.415, 0.9095], ["O", 0.3918, 0.852, 0.1007], ["O", 0.5949, 0.6272, 0.0198], ["O", 0.0757, 0.0481, 0.9525], ["O", 0.7922, 0.2263, 0.1728], ["O", 0.3987, 0.9896, 0.3645], ["O", 0.8506, 0.6246, 0.1364], ["Nd", 0.6272, 0.286, 0.291], ["Ta", 0.2354, 0.0038, 0.3456], ["O", 0.2287, 0.246, 0.9641], ["O", 0.2215, 0.0666, 0.1886], ["O", 0.9603, 0.9189, 0.7194], ["Nd", 0.0756, 0.188, 0.7999], ["O", 0.4164, 0.029, 0.8795], ["Nd", 0.0587, 0.1887, 0.0923], ["Nd", 0.5701, 0.8553, 0.9558], ["Ta", 0.2613, 0.7406, 0.1492], ["Nd", 0.9789, 0.876, 0.9721], ["O", 0.9892, 0.1381, 0.2986], ["O", 0.0882, 0.5172, 0.5351], ["O", 0.1587, 0.2861, 0.6126], ["O", 0.0926, 0.4041, 0.7974], ["Nd", 0.3808, 0.1243, 0.0527], ["O", 0.7393, 0.3692, 0.6754], ["O", 0.9097, 0.7013, 0.8627], ["Ta", 0.5592, 0.4436, 0.016], ["Ta", 0.6727, 0.6422, 0.1714], ["O", 0.0681, 0.7312, 0.6423]]}, "run_times": ["r²SCAN and HSE06 on the channel's crystal in our DFT code (4 atoms): 11 s on 16 vCPUs (Intel Xeon).", "melt, quench and vibrations of the glass with PET-MAD, 6 runs (96 atoms): 1,132 to 1,671 s each on 4 vCPUs (AMD EPYC, Intel Xeon).", "r²SCAN relaxation of the glass in our DFT code, 6 runs (96 atoms): 250 to 911 s each on 16 vCPUs (AMD EPYC, Intel Xeon).", "levels of the glass in our DFT code, once with HSE06 and twice with dielectric-dependent PBE0, 6 runs (96 atoms): 304 to 389 s each on 16 vCPUs (Intel Xeon).", "melt and quench of the insulator on the channel with PET-MAD, 10 runs (279 atoms): 977 to 1,792 s each on 16 vCPUs (AMD EPYC).", "r²SCAN relaxation of the stack in our DFT code, 10 runs (369 atoms): 523 to 951 s each on 16 vCPUs (AMD EPYC, Intel Xeon)."]}